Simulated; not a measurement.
{"property": "adsorption energy", "adsorbate": "O", "adsorbate_name": "oxygen atom", "adsorbate_formula": "O", "surface": "α-quartz SiO₂(0001) with 9.7 geminal silanols per nm²", "series": ["Adsorption of single atoms on α-quartz SiO₂(0001) with 9.7 geminal silanols per nm², changing the element", "Adsorption of OHx on α-quartz SiO₂(0001) with 9.7 geminal silanols per nm², changing the number of H", "Adsorption of O on hydroxylated SiO₂, changing its form and face", "Adsorption of O on α-quartz SiO₂(0001), changing how the surface is ended"], "definition": "The energy of the slab with one adsorbate, less those of the relaxed clean slab and the free adsorbate, so that a negative one means binding. It has no zero-point, thermal or spin–orbit term.", "method": "Plane-wave PAW DFT, with a dipole correction and Gaussian smearing of 0.01 eV, extrapolated to none. r²SCAN+rVV10 relaxed the slabs at a cutoff of 570 eV with the Γ point. rev-vdW-DF2, RPBE-D3, HSE06-D3 and ωB97M-V are self-consistent single points on those structures, at 510 eV (570 for ωB97M-V). D3 is the dftd3 library's, with zero damping for RPBE and Becke–Johnson damping for HSE06. The free adsorbate is in a box, at Γ. The DFT code's cutoffs are the middle of a smooth edge, and its single points have its search for lower electronic states. The slab's runs have no spin, and that with the adsorbate was tested for a magnetic state.", "slab": "The slab was cut from the bulk crystal, with five planes of Si. Its lowest layers are held at the bulk's places, and their cut bonds are capped with OH. Its top was annealed with the learned potential PET-MAD-S 1.6, and r²SCAN+rVV10 then chose among several forms. Its cell has 35 Si, 84 O and 28 H, and one adsorbate on one side, which is 0.70 per nm².", "search": "The learned potential PET-MAD with D3 proposed poses from 64 starts and 8 further moves, and a second search proposed other sites for a product. DFT took a few steps in 16 trials, starting with 0 or 2 unpaired electrons, and went on to relax 5. The search didn't look for reactions with the surface or for sites beneath it, which may lie lower. Starts were put in contact, so a barrier may lie between the gas and a structure here.", "known_errors": "Against 14 measured energies of small molecules on hydroxylated silica, r²SCAN+rVV10 failed our check. It missed them by 0.51 eV on average (95% of their mean), mostly binding too strongly, and changes between like cases by 0.30 eV (326%). The other methods' errors in the energies were 83% in rev-vdW-DF2, 78% in RPBE-D3, 101% in HSE06-D3 and 93% in ωB97M-V. All but one of those cases set a powder against the best site of a small patch of glass, which has deep hollows and strained Si. They leave out additions across a Si–O bond, by a rule made after the first results. On quartz, the one crystal, r²SCAN+rVV10's error was 5%. None of those adsorbates was a radical or a reactive fragment. In 76 adsorptions of molecules on silicon and, less often, its oxide and nitride, mostly weak ones, the mean differences from our values corrected to CCSD(T) were 8% (0.05 eV) for r²SCAN+rVV10, 10% for rev-vdW-DF2, 12% for ωB97M-V, 15% for RPBE-D3 and 17% for HSE06-D3. In 70 random cases, two searches that were at least as thorough as this one differed by over 0.05 eV in five (by up to 1.2 eV, or about 50%), and in a sixth only one of them found a minimum with the molecule whole. So a lower structure is missed in a few per cent or more. In 25 cases, 1.3 to 2 times the area moved the energy by 0.02 eV on average (1%), and 0.19 at most. In 27 cases on nine crystalline faces, a slab half as thick again moved it by 0.01 eV on average (1%) and 0.08 at most, but on rutile TiO₂(110) the thickness moved it by up to 0.3 eV (12%).", "adsorption_energy_eV": {"r²SCAN+rVV10": -1.07, "rev-vdW-DF2": -1.45, "RPBE-D3": -1.07, "HSE06-D3": -0.85, "ωB97M-V": -0.94}, "the_same_from_half_of_O2_eV": {"r²SCAN+rVV10": 1.76, "rev-vdW-DF2": 1.63, "RPBE-D3": 1.82, "HSE06-D3": 1.87, "ωB97M-V": 1.73}, "lower_product_from_another_start": {"about": "So in r²SCAN+rVV10 the whole adsorbate is at best metastable. The barrier to this wasn't calculated and may be high, and other products may lie lower.", "binding": "It has become HO2 (with OH from the slab, bonded to the surface's Si). Within the slab 1 Si–O bond opened.", "energy_from_the_same_zero_eV": {"r²SCAN+rVV10": -1.57, "rev-vdW-DF2": -1.92, "RPBE-D3": -1.51, "HSE06-D3": -1.41, "ωB97M-V": -1.45}}, "in_r²SCAN+rVV10": {"geometry": {"about": "A bond here is a distance within 0.4 Å of the sum of two covalent radii, or 0.3 Å with H.", "binding": "It is bonded to 1 O and 1 Si of the surface. Within the slab 1 Si–O bond opened.", "bonds_to_the_surface": {"adsorbate O to surface Si (which had bonds to 4 O)": {"ang": [1.67], "bond_index_ICOBI": [0.65]}, "adsorbate O to surface O (which had bonds to 2 Si)": {"ang": [1.49], "bond_index_ICOBI": [0.96]}}, "height_of_its_lowest_O_over_the_outermost_O_ang": -0.7, "largest_move_in_the_slab_but_for_H_ang": {"O": 0.7}, "shortest_distance_to_its_periodic_images_ang": 12.88}, "parts_of_the_energy_eV": {"straining_the_slab": 3.74, "joining_the_two_in_those_shapes": -4.81}, "rVV10's_term_within_the_whole_eV": -0.08, "bader_charges_e": {"net_on_the_adsorbate's_atoms": -0.85, "at_its_closest_bonds_before_and_after": {"surface Si (which had bonds to 4 O)": [3.35, 3.33], "surface O (which had bonds to 2 Si)": [-1.68, -0.86]}}, "shift_of_the_vacuum_level_on_adsorption_eV": 0.12, "moments_muB": {"free_adsorbate": 2.0, "clean_slab": 0.0, "slab_with_the_adsorbate": 0.0, "of_which_on_the_adsorbate_by_hirshfeld": 0.0}, "vibrations": {"about": "Harmonic and unscaled. The slab is fixed but for atoms bonded to the adsorbate (unless 6.5 or more times as heavy as their partner), so some modes are partly the slab's. The zero-point change is with all of it fixed. The adsorbed list has only modes with over 12% of their kinetic energy on the adsorbate. Modes against the surface are rough, and those under 100 cm⁻¹ aren't listed.", "adsorbed_per_cm": [955], "change_of_zero_point_energy_on_adsorption_eV": 0.1}, "other_relaxed_structures": [{"binding": "It is bonded to 1 O and 1 Si of the surface. It accepts 1 hydrogen bond. Within the slab 1 Si–O bond opened.", "closest_bonds": ["adsorbate O to surface Si (which had bonds to 4 O), 1.68 Å", "adsorbate O to surface O (which had bonds to 2 Si), 1.48 Å"], "energy_from_the_same_zero_eV": -1.02}], "structure": {"about": "In Å, from the slab's nearest atom, with z along the outward normal.", "cell_ang": [[12.878, 0.0, 0.0], [-6.439, 11.153, 0.0], [0.0, 0.0, 26.0]], "adsorbate": ["O -0.79 0.67 1.06"], "nearest_atoms_of_the_slab": ["O 0.00 0.00 0.00", "Si -2.01 -0.45 1.21", "Si 0.10 1.25 -1.08", "O -3.02 0.35 2.19", "H -2.52 2.32 1.95", "O -1.25 -1.73 1.84", "O -2.70 -0.72 -0.24", "O -2.03 3.13 1.71", "H 1.11 -1.30 1.87", "O -1.30 1.88 -1.55", "O 1.05 2.38 -0.45", "H 0.13 3.40 1.90", "H 2.35 0.61 1.73", "H -3.98 0.18 2.08", "Si 1.98 2.73 0.83", "O 2.06 -1.14 1.89", "H -1.57 -2.65 1.86", "O 1.08 3.62 1.86", "O 2.74 1.48 1.53", "O 0.77 0.50 -2.33"]}}, "orbital_levels_from_the_vacuum_eV": {"about": "A thin slab's edges differ from a thick crystal's, and may be those of either face. An empty level within 1.2 eV of the vacuum is left out.", "r²SCAN+rVV10": {"clean_slab_over_the_whole_zone": {"highest_filled": -8.37, "lowest_empty": -1.91}, "free_adsorbate": {"highest_filled": -7.89, "lowest_empty": -5.43}, "with_the_adsorbate_on_the_mesh": {"highest_filled": -7.8, "lowest_empty": -2.46, "shares_of_those_on_the_adsorbate": [0.42, 0.42]}}, "HSE06": {"clean_slab_over_the_whole_zone": {"highest_filled": -9.29, "lowest_empty": -1.64}, "free_adsorbate": {"highest_filled": -9.06, "lowest_empty": -4.72}, "with_the_adsorbate_on_the_mesh": {"highest_filled": -8.79, "lowest_empty": -1.74, "shares_of_those_on_the_adsorbate": [0.41, 0.01]}}}, "runs_below": "They are those on the slab with its adsorbate, and any that ran out of memory. The references' had like inputs, and are left out with their warnings. The first steps were stopped after six on purpose, which the DFT code can call a failure.", "run_times": ["search for poses with the learned potential PET-MAD-S 1.6.0 and D3 (148 atoms): 1,181 s on 16 vCPUs (AMD EPYC).", "r²SCAN+rVV10 first steps from several poses in the DFT code, 5 runs (148 atoms): 164 to 518 s each on 8 vCPUs (AMD EPYC).", "r²SCAN+rVV10 relaxation, 3 runs (148 atoms): 47 to 56 s each on 8 vCPUs (AMD EPYC).", "relaxations with a learned potential, and not DFT (148 atoms): 3 s on one shared H100.", "r²SCAN+rVV10 forces at displaced structures, for vibrations, in the DFT code (148 atoms): 474 s on 8 vCPUs (AMD EPYC).", "r²SCAN+rVV10 single point, 3 runs (148 atoms): 94 to 199 s each on 8 vCPUs (AMD EPYC).", "rev-vdW-DF2 and RPBE single points, 2 runs (148 atoms): 42 to 44 s each on 8 vCPUs (AMD EPYC).", "HSE06 single point, 2 runs (148 atoms): 13 to 14 s each on one H200.", "ωB97M-V single point (148 atoms): 18 s on one H200.", "ωB97M-V single point (148 atoms): 20 s on one H100."]}